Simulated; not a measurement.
{"formula": "Mg3(PO4)2", "space_group": "P2_1/c", "property": "an error bar on a formation energy", "method": {"name": "BEEF-vdW's ensemble, starting from the crystal as relaxed in r²SCAN", "program": "VASP 6.6.1", "settings": {"compare": "elements"}, "run_in": "BEEF-vdW", "as_run": ["Energies in BEEF-vdW, by VASP. Each spread is one standard deviation over its ensemble of functionals, with the structures and densities held.", "The crystal was relaxed again in BEEF-vdW, and its volume grew by 4.7%."], "by_quantity": ["formation energy: BEEF-vdW, with its ensemble's spread"], "in_general": "The crystal, its elements and competing phases are relaxed in BEEF-vdW, which has an ensemble of variants (Wellendorff et al., 2012). All variants are GGAs with the same dispersion, so their spread misses shared errors. Of our 124 nonmagnetic compounds, 65% had a measured enthalpy within one spread. BEEF-vdW's formation enthalpies averaged 0.18 eV per atom too shallow for insulators, 0.12 for carbides, nitrides and borides, and about right for intermetallics. VASP gives the energies, their parts, forces and stresses, and ASE makes the ensemble's members from the parts. Our own scripts step the structures to their minima, take differences between phases, and work out the members' spread and shares."}, "notes": ["Energies in BEEF-vdW, by VASP. Each spread is one standard deviation over its ensemble of functionals, with the structures and densities held.", "It wasn't set against any competing phase."], "values": {"formation_energy_in_BEEF-vdW_in_eV_per_atom": -2.653, "spread_of_the_formation_energy_over_BEEF-vdW's_ensemble_in_eV_per_atom": 0.231}, "structure": {"cell": {"a": 5.085, "b": 8.208, "c": 8.847, "beta": 120.93}, "sites": [["Mg", "2a", 0, 0, 0], ["Mg", "4e", 0.0119, 0.1435, 0.6077], ["P", "4e", 0.3364, 0.6952, 0.3011], ["O", "4e", 0.1825, 0.6354, 0.7395], ["O", "4e", 0.1922, 0.5753, 0.145], ["O", "4e", 0.26, 0.6449, 0.4417], ["O", "4e", 0.3172, 0.1988, 0.1233]], "relaxed_in": "r²SCAN", "starting_structure": "a measured one from the Crystallography Open Database"}, "notes_on_the_results": {"notes": ["The crystal was relaxed again in BEEF-vdW, and its volume grew by 4.7%.", "Formation energy: −2.653 eV per atom, with a spread of 0.231, from hcp Mg (space group P6_3/mmc), black P (space group Cmce; measured enthalpies usually start from red P or else from white P, which lies higher) and O₂ molecules."], "on_the_method": {"uncertainty_of_the_calculation": {"formation energy": "0.23 eV per atom"}}}, "run_times": {"this_calculation": ["VASP, BEEF-vdW single point, 2 runs (26 atoms): 51 s (16 k-points, light settings) and 2.2 min (60 k-points) on 32 vCPUs (AMD EPYC).", "The learned potential PET-OMat, finite-difference Hessian to precondition DFT's relaxation (26 atoms): 15 s on 4 vCPUs (AMD EPYC).", "VASP, BEEF-vdW relaxation (26 atoms, 16 k-points, 4 steps): 3.8 min on 32 vCPUs (AMD EPYC).", "VASP, BEEF-vdW single point with its error ensemble (26 atoms, 60 k-points): 3.0 min on 32 vCPUs (AMD EPYC).", "VASP, BEEF-vdW single point with its error ensemble, 3 runs: from 26 s (2 atoms, 3,179 k-points) to 4.4 min (2 atoms, 1 k-point, spin-polarised) on 16 vCPUs (AMD EPYC), summing to 5.3 min.", "Together these used 6.7 vCPU-hours."]}}